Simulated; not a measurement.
{"formula": "ZrW5Mo6", "space_group": "Immm", "property": "Bader charges", "method": {"name": "r²SCAN, with Bader's analysis of the density", "program": "our DFT code", "known_error": "In our tests on over 100 crystals, our DFT code's and VASP's mean charges of an element differed by 0.01 e in the median, and by about 0.3 e at most, in perchlorates, where our DFT code's match a calculation with all the electrons."}, "notes": ["Sites are numbered by element in the order of the structure's list, and are given only where an element's atoms differ by 0.05 e or more.", "A Bader charge is not an oxidation state: in a salt it's usually smaller, and in an alloy it also counts how the atoms share the space.", "Our own script averages the atoms' charges, and gives any maximum of the density on a bond between two like atoms of a non-metal or metalloid to those atoms.", "Electrons between the atoms, as in an electride, count as an atom's unless the density has a maximum there.", "The values leave out spin–orbit coupling."], "values": {"mean_charges_e": {"Zr": 1.24, "W": -0.14, "Mo": -0.09}, "charges_of_unlike_sites_e": {"W1": -0.17, "W2": -0.06, "W3": -0.22, "Mo1": -0.16, "Mo2": -0.05}, "mean_basin_volumes_Å3": {"Zr": 12.8, "W": 17.1, "Mo": 15.9}}, "structure": {"cell": {"a": 4.5, "b": 6.368, "c": 13.5}, "sites": [["Zr", "2a", 0, 0, 0], ["W", "2d", 0.5, 0, 0.5], ["W", "4i", 0, 0, 0.3338], ["W", "4j", 0.5, 0, 0.1688], ["Mo", "4h", 0, 0.2443, 0.5], ["Mo", "8l", 0, 0.2528, 0.1693]], "relaxed_in": "r²SCAN", "starting_structure": "a calculated one from the Alexandria database"}, "ground_state": {"method": "r²SCAN", "program": "our DFT code", "energy_above_hull_meV_per_atom": 19, "magnetic_order": "none"}, "run_times": {"this_property": ["Our DFT code, r²SCAN single point with Bader charges (12 atoms, 480 k-points): 26 s on 16 vCPUs (AMD EPYC)."]}}